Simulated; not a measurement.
{"formula": "Sc3HfRh2", "space_group": "Pmc2_1", "property": "electric field gradients and quadrupole couplings", "method": {"name": "r²SCAN", "program": "dft", "known_error": "In our tests on 74 crystals, 83 quadrupole couplings of various elements lay typically 10% from the measured ones, and within 25% four times in five, though small ones can be far off."}, "notes": ["The gradients are for atoms at rest. Vzz is the tensor's principal value of largest size. A coupling is the size of eQVzz/h, for the isotope's tabulated quadrupole moment Q (Stone, IAEA, INDC(NDS)-0833, 2021). A site's number counts its element's sites in the structure's order.", "Spin–orbit coupling is left out, which can move the gradients at and beside Hf. In our tests it moved some heavy elements' by next to nothing, and Bi's in Bi₂Se₃ by over half."], "caution": "Some of these results are doubtful; see the notes after them.", "structure": {"cell": {"a": 4.489, "b": 8.147, "c": 6.433}, "sites": [["Sc", "2a", 0, 0.0803, 0], ["Sc", "2a", 0, 0.3291, 0.3697], ["Sc", "2b", 0.5, 0.1691, 0.6616], ["Hf", "2b", 0.5, 0.4264, 0.0288], ["Rh", "2a", 0, 0.3484, 0.7866], ["Rh", "2b", 0.5, 0.1639, 0.2471]], "relaxed_in": "r²SCAN", "starting_structure": "a calculated one from the Alexandria database"}, "values": {"sites": {"Sc1": {"Vzz_1e21_V_per_m2": 0.62, "asymmetry": 0.71, "Vzz_axis": "towards a neighbouring Rh", "isotope": "45Sc", "quadrupole_coupling_size_MHz": 3.28, "highest_NQR_line_MHz": 0.665}, "Sc2": {"Vzz_1e21_V_per_m2": 1.02, "asymmetry": 0.09, "Vzz_axis": "at 19° to its shortest bond (to Rh)", "isotope": "45Sc", "quadrupole_coupling_size_MHz": 5.44, "highest_NQR_line_MHz": 1.16}, "Sc3": {"Vzz_1e21_V_per_m2": -1.87, "asymmetry": 0.48, "Vzz_axis": "at 77° to its shortest bond (to Rh)", "isotope": "45Sc", "quadrupole_coupling_size_MHz": 9.93, "highest_NQR_line_MHz": 2.08}, "Hf": {"Vzz_1e21_V_per_m2": -6.21, "asymmetry": 0.41, "isotope": "177Hf", "quadrupole_coupling_size_MHz": 506, "highest_NQR_line_MHz": 107}, "Rh1": {"Vzz_1e21_V_per_m2": -8.84, "asymmetry": 0.38}, "Rh2": {"Vzz_1e21_V_per_m2": 7.48, "asymmetry": 0.21}}}, "ground_state": {"method": "r²SCAN", "program": "dft", "energy_above_hull_meV_per_atom": 51, "magnetic_order": "none"}, "notes_on_the_results": {"notes": ["At Hf, Rh1 and Rh2, a coarser mesh of k-points may change the gradient by up to a quarter, or by 0.04 × 10²¹ V/m² where it is small."]}, "run_times": {"this_property": ["r²SCAN single point with electric field gradients, 2 runs (12 atoms): 26 s (400 k-points) and 43 s (792 k-points) on 16 vCPUs."]}}